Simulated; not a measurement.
{"formula": "TaCr3Pt12", "space_group": "P4/mmm", "property": "magnetic moments under pressure", "method": {"name": "r²SCAN, from cells of slightly less and more volume with the shape and atoms relaxed, at 0 K", "program": "dft", "known_error": "In our tests of r²SCAN on three strongly magnetic metals, the net moment's fall with pressure was within 12% of the measured one in two of them, but three times too small in YFe₂, and in 29 crystals whose d ln m/d ln V was 1 or more, another meta-GGA found no magnetic order in half, and typically differed by a factor of two in the rest."}, "notes": ["The values leave out spin–orbit coupling.", "The remaining notes are on the crystal's structure and ground state.", "r²SCAN puts the magnetic metals Cr, Fe and Co too low in energy beside many of their compounds, so one that has been made can seem unstable, most of all where that element is among its competing phases.", "r²SCAN can give a metal moments that are too large, or that the real one lacks, and can choose the wrong order."], "values": {"log_moment_slope_with_log_volume": 0.7, "hydrostatic_bulk_modulus_GPa": 245}, "structure": {"cell": {"a": 3.922, "c": 15.654}, "sites": [["Ta", "1a", 0, 0, 0], ["Cr", "1b", 0, 0, 0.5], ["Cr", "2g", 0, 0, 0.2563], ["Pt", "1c", 0.5, 0.5, 0], ["Pt", "1d", 0.5, 0.5, 0.5], ["Pt", "2h", 0.5, 0.5, 0.251], ["Pt", "4i", 0, 0.5, 0.1245], ["Pt", "4i", 0, 0.5, 0.3769]], "relaxed_in": "r²SCAN", "starting_structure": "a guess, made by putting other elements into another crystal's structure, and relaxing or resizing it with learned potentials"}, "ground_state": {"method": "r²SCAN", "program": "dft", "energy_above_hull_meV_per_atom": 10, "magnetic_order": "ferromagnetic"}, "notes_on_the_results": {"notes": ["With 2% less and more volume (steps of 0.02 in ln V), and the shape and atoms relaxed, in the same magnetic order, the pressure changes by +5.16 and −4.63 GPa, which is a bulk modulus of 245 GPa. Each 1% of volume changes a by 0.34% and c by 0.33%.", "The integral of the spin density's size, which is 0.72 μB per atom, changes by −1.36% when squeezed and by +1.42% when stretched, so d ln m/d ln V is 0.70. The net moment changes by −0.043 and +0.043 μB per formula unit."]}, "run_times": {"this_property": ["r²SCAN relaxation in a fixed cell, 5 runs (16 atoms, 392 k-points, spin-polarised): from 30 s (2 steps) to 84 s (4 steps) on 16 vCPUs, summing to 3.8 min."]}}